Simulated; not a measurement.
{"formula": "PdPt2Ge4", "space_group": "C2/m", "property": "plasma frequency and Fermi velocity", "method": {"name": "r²SCAN", "program": "The DFT code and BoltzTraP2 26.3.1", "known_error": "In our tests on 28 metals, its plasma frequencies missed the measured ones by 13% in the median and were mostly too high, most of all in the magnets Fe and FeSn, at 1.7 and 2.6 times the measured."}, "notes": ["BoltzTraP2 interpolated the bands from 1226 irreducible k-points. The sums over the Fermi surface are at 300 K, without spin–orbit coupling. The plasma frequency is Drude's, unscreened. All electrons are taken to have one mean free path λ, which isn't calculated. Correlations that make electrons heavier are left out."], "values": {"plasma_frequency_eV": 4.75, "rms_fermi_velocity_1e5_m_per_s": 6.97, "resistivity_times_mean_free_path_1e-16_ohm_m2": 16.7, "lowest_plasma_frequency_eV": 3.52, "highest_plasma_frequency_eV": 5.58, "resistivity_times_mean_free_path_along_best_axis_1e-16_ohm_m2": 12.6, "resistivity_times_mean_free_path_along_worst_axis_1e-16_ohm_m2": 28.2}, "structure": {"cell": {"a": 12.155, "b": 3.589, "c": 6.197, "beta": 116.35}, "sites": [["Pd", "2a", 0, 0, 0], ["Pt", "4i", 0.2588, 0, 0.3064], ["Ge", "4i", 0.0911, 0, 0.4562], ["Ge", "4i", 0.3554, 0, 0.0237]], "relaxed_in": "r²SCAN", "starting_structure": "a calculated one from the Alexandria database"}, "ground_state": {"method": "r²SCAN", "program": "dft", "energy_above_hull_meV_per_atom": 43, "magnetic_order": "none"}, "notes_on_the_results": {"notes": ["The plasma frequency is 5.58 eV along b, 4.91 at 20° from [10−1] and 3.52 at 19° from [101], with a root mean square of 4.75. On their own k-mesh, these sums have 0.31 states per eV and atom at the Fermi level.", "The resistivity times λ is 12.6 × 10⁻¹⁶ Ω m² along b, 15.3 at 21° from c and 28.2 at 17° from [101], with a harmonic mean of 16.7."]}, "run_times": {"this_property": ["r²SCAN single point with band energies, 5 runs (7 atoms, 384 k-points): from 11 s (bands at 176 k-points) to 25 s (bands at 1,226 k-points) on 16 vCPUs (AMD EPYC), summing to 79 s.", "BoltzTraP2, band interpolation and Boltzmann transport, 3 runs (7 atoms, 5 bands): from 8 s (176 irreducible k-points) to 12 s (1,226 irreducible k-points) on 4 vCPUs (Intel Xeon), summing to 28 s.", "Together these used 23 vCPU-minutes."]}}